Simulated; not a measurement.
{"formula": "Ho2Ti2O7", "space_group": "Fd-3m", "property": "orbital make-up of the electronic states", "method": {"name": "r²SCAN, with Löwdin's projections of the states", "program": "our DFT code", "known_error": "In our tests on 61 crystals, our DFT code and VASP agreed within 0.05 eV on a centre and 1 point on a share nine times in ten, but another choice of orbitals often changes a share by 10 to 60% of itself, and typically moves a centre by 0.1 eV, or by 0.3 for an early metal's d and 0.7 for a metal's p."}, "notes": ["Our DFT code projects the states on free atoms' orbitals, made orthogonal by Löwdin's method, and our own script averages over energy, so counts and shares are approximate.", "A shell's centre is the mean energy of the middle 80% of its filled states, over all its element's atoms, and its marks are the means around their 10% and 90% points. Its count includes its share of the bonds, so a formally empty shell has one too.", "What a shell has below the lowest energy that is counted, as in the 2s bands of N, O and F, is left out, so its count can be short.", "Energies are from the valence-band top, and states are counted down to −12 eV. A shell may have gaps between its marks, so its centre is a mean and needn't be a level. Weight in a distant band can pull a mark far out, and the centre too.", "The shares of the highest filled and the lowest empty state are means over any states that are degenerate with them. Those within 0.3 eV can differ, since a flatter band nearby can outweigh that state.", "The rest of the states lies in shells that aren't named, such as most elements' outer s, or in no orbital, as between the atoms. Most metals' empty p shells aren't projected on, so their neighbours' counts and shares take in part of that weight.", "The d shell of Ho is wide enough to take in part of the neighbours' states, so its weight in the filled states can be too high.", "The remaining notes are on the crystal's structure and ground state.", "A real form can lie above another if it is made at high pressure or temperature. DFT can also misrank two forms, as r²SCAN puts rutile above anatase, and hcp Co above bcc.", "Ho is calculated as trivalent, with its 4f electrons held in the core, so their moment and levels are left out. Its PAW file is pslibrary's, regenerated with an added f projector that was set by agreement with VASP.", "The gap in r²SCAN is usually too narrow, but the 4f levels that are left out, above all Pr's and Tb's, can really lie inside a wide gap, and make the real one narrower still."], "values": {"filled_shells": {"Ho 5d": {"electrons_per_atom": 1.1, "centre_eV": -3.02, "lower_mark_eV": -4.2, "upper_mark_eV": -1.2}, "Ti 3d": {"electrons_per_atom": 1.9, "centre_eV": -3.23, "lower_mark_eV": -4.3, "upper_mark_eV": -1.3}, "O 2p": {"electrons_per_atom": 4.9, "centre_eV": -2.27, "lower_mark_eV": -4.1, "upper_mark_eV": -0.6}}, "shares_within_0.3_eV_of_the_valence_band_top_percent": {"O 2p": 96, "Ti 3d": 1, "Ho 5d": 1, "the rest": 2}, "shares_within_0.3_eV_of_the_conduction_band_bottom_percent": {"Ti 3d": 88, "O 2p": 8, "Ho 5d": 2, "the rest": 2}, "shares_of_the_highest_filled_state_percent": {"O 2p": 97, "Ho 5d": 1, "the rest": 1}, "shares_of_the_lowest_empty_state_percent": {"Ti 3d": 95, "O 2p": 2, "Ho 5d": 2, "the rest": 1}}, "structure": {"origin_choice": 2, "cell": {"a": 10.054}, "sites": [["Ho", "16c", 0, 0, 0], ["Ti", "16d", 0.5, 0.5, 0.5], ["O", "8a", 0.125, 0.125, 0.125], ["O", "48f", 0.4192, 0.125, 0.125]], "relaxed_in": "r²SCAN", "starting_structure": "a calculated one from the Materials Project"}, "ground_state": {"method": "r²SCAN", "program": "our DFT code", "energy_above_hull_meV_per_atom": 14, "magnetic_order_without_4f_moments": "none"}, "notes_on_the_results": {"notes": ["The remaining notes are on the crystal's structure and ground state.", "The crystal lies 14 meV per atom above another structure of this formula, one from the Materials Project in space group P2_1."]}, "run_times": {"this_property": ["Our DFT code, r²SCAN single point with density of states (22 atoms, 5×5×5 k-mesh, 10×10×10 k-mesh for the density of states): 14 s on 16 vCPUs (AMD EPYC)."]}}